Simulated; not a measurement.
{"formula": "Zr3SnO8", "space_group": "P-43m", "property": "Seebeck coefficient against doping and temperature", "of": {"carriers": "holes"}, "method": {"name": "Boltzmann equation at a constant relaxation time, on HSE06's bands with spin–orbit coupling, as our own script fitted them to its levels and r²SCAN's", "program": "The DFT code and BoltzTraP2 26.3.1", "known_error": "In our only tests with gaps over 1 eV in r²SCAN, on three oxides and TiCoSb, whose gaps reach 2.2 eV, it fell short of all 14 measured coefficients, typically by a third."}, "notes": ["BoltzTraP2 interpolated the bands from 90 k-points that symmetry leaves distinct, and misses further points near the edges by about 2 meV.", "Each mass is that of one parabolic band with as many holes and the same conductivity or Seebeck coefficient.", "While one sign of carrier conducts, the coefficient depends on how the relaxation time changes with energy, and not on its length. The second set of values has scattering in proportion to the density of states, which in doped crystals missed measurements by more, nearly always falling short, and sometimes had the wrong sign.", "Doping only moves the Fermi level in the static crystal's bands, which is crude at 10²¹ per cm³. Phonon drag and polarons are left out, and whether the crystal can be so doped or so heated isn't calculated.", "The remaining notes are on the crystal's structure and ground state.", "The gap in r²SCAN is typically 20 to 30% too narrow, by our tests."], "caution": "Some of these results are doubtful; see the notes after them.", "structure": {"cell": {"a": 5.128}, "sites": [["Zr", "3c", 0, 0.5, 0.5], ["Sn", "1a", 0, 0, 0], ["O", "4e", 0.2219, 0.2219, 0.2219], ["O", "4e", 0.711, 0.711, 0.711]], "relaxed_in": "r²SCAN", "starting_structure": "a calculated one from the Alexandria database"}, "values": {"net_doping_per_cm3": [1e+18, 1e+19, 1e+20, 1e+21], "seebeck_coefficient_microvolt_per_K": {"300 K": [831, 632, 434, 240], "600 K": [882, 684, 485, 286], "900 K": [905, 706, 508, 308]}, "seebeck_coefficient_with_scattering_by_density_of_states_microvolt_per_K": {"300 K": [812, 614, 418, 236], "600 K": [888, 690, 492, 294], "900 K": [911, 713, 515, 315]}, "conductivity_over_relaxation_time_1e18_per_ohm_m_s": {"300 K": [0.0075, 0.075, 0.75, 7.3], "600 K": [0.0072, 0.072, 0.72, 7.2], "900 K": [0.0069, 0.069, 0.69, 6.9]}, "fermi_level_below_the_valence_band_top_eV": {"300 K": [-0.19, -0.13, -0.07, 0.0], "600 K": [-0.42, -0.3, -0.18, -0.06], "900 K": [-0.67, -0.49, -0.31, -0.13]}, "conductivity_mass_in_electron_masses": {"300 K": [3.8, 3.8, 3.8, 3.8], "600 K": [3.9, 3.9, 3.9, 3.9], "900 K": [4.1, 4.1, 4.1, 4.1]}, "seebeck_mass_in_electron_masses": {"300 K": [14, 14, 14, 13], "600 K": [10, 10, 10, 9.8], "900 K": [8.0, 8.1, 8.0, 7.8]}, "highest_power_factor_over_relaxation_time_1e10_W_per_m_K2_s": {"300 K": 42, "600 K": 59, "900 K": 66}, "doping_at_that_power_factor_per_cm3": {"300 K": 1e+21, "600 K": 1e+21, "900 K": 1e+21}, "seebeck_coefficient_at_that_power_factor_microvolt_per_K": {"300 K": 240, "600 K": 286, "900 K": 308}, "gap_of_these_bands_eV": 5.77}, "ground_state": {"method": "r²SCAN", "program": "dft", "energy_above_hull_meV_per_atom": 48, "magnetic_order": "none"}, "notes_on_the_results": {"notes": ["The bands are r²SCAN's, corrected by a fit to HSE06's own levels at 40 k-points. Near the edges the fit misses a point that is left out of it by about 5 meV, on average.", "The bands have a gap of 5.77 eV, against a gap of 4.63 eV in r²SCAN with spin–orbit coupling.", "Within 0.3 eV of their top, the valence bands have maxima at X (3 valleys, shared by 2 bands) and at Γ (one valley, shared by 2 bands, 0.04 eV lower). Valleys with a barrier of under 15 meV between them count as one.", "The highest power factor is sought among the dopings of 10¹⁷ to 10²¹ per cm³ that give the coefficient the carriers' own sign, and leave the Fermi level within 0.5 eV of the gap. At 300, 600 and 900 K it is still rising at one of those limits."]}, "run_times": {"this_property": ["r²SCAN+SOC single point with band energies, 3 runs (12 atoms, 5×5×5 k-mesh): from 10 s (bands at 20 k-points) to 20 s (bands at 83 k-points) on 16 vCPUs (AMD EPYC), summing to 41 s.", "r²SCAN+SOC single point with band energies (12 atoms, 5×5×5 k-mesh, bands at 6 k-points): 16 s on 4 vCPUs (AMD EPYC).", "Gaussian-process model of a hybrid's correction to the bands, 3 runs: 2 s each on 4 vCPUs (AMD EPYC), summing to 6 s.", "HSE06+SOC single point with band energies, 2 runs (12 atoms, 32 k-points, light settings): 57 s (bands at 15 k-points) and 71 s (bands at 19 k-points) on 16 vCPUs (AMD EPYC).", "BoltzTraP2, band interpolation and Boltzmann transport (12 atoms, 32 bands, 90 irreducible k-points): 11 s on 4 vCPUs (AMD EPYC).", "BoltzTraP2, band interpolation and search for valleys (12 atoms, 32 bands, 90 irreducible k-points): 4 s on 4 vCPUs (AMD EPYC).", "Together these used 48 vCPU-minutes."]}}